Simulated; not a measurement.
{"formula": "Co", "space_group": "P6_3/mmc", "property": "a calculation that gave no result", "of": {"calculation": "a random alloy's supercell", "settings": {"element": "Co", "by": "Re", "share": 0.75}}, "method": {"name": "a random alloy's supercell, for the crystal as relaxed in r²SCAN", "program": "dft"}, "notes": ["The remaining notes are on the crystal's structure and ground state.", "A real form can lie above another if it is made at high pressure or temperature. DFT can also misrank two forms, as r²SCAN puts rutile above anatase, and hcp Co above bcc.", "r²SCAN can give a metal moments that are too large, or that the real one lacks, and can choose the wrong order."], "structure": {"cell": {"a": 2.471, "c": 4.018}, "sites": [["Co", "2c", "1/3", "2/3", 0.25]], "relaxed_in": "r²SCAN", "starting_structure": "a measured one from the Crystallography Open Database"}, "ground_state": {"method": "r²SCAN", "program": "dft", "energy_above_hull_meV_per_atom": 34, "magnetic_order": "ferromagnetic"}, "notes_on_the_results": {"notes": ["It was stopped before it finished.", "The remaining notes are on the crystal's structure and ground state.", "The crystal lies 34 meV per atom above another structure of this formula, one from the Materials Project in space group Im-3m."]}, "run_times": {"this_calculation": ["The learned potential PET-MAD, first guess at the structure, which DFT may not use (2 atoms): 14 s on 4 vCPUs (Intel Xeon).", "r²SCAN single point, 4 runs (2 atoms): from 2 s (2,250 k-points, light settings) to 6 s (2,250 k-points, spin-polarised, light settings) on 4 vCPUs (AMD EPYC), summing to 14 s.", "r²SCAN relaxation, 4 runs (2 atoms): from 2 s (1,352 k-points, 2 steps) to 17 s (3,564 k-points, 4 steps) on 4 vCPUs, summing to 41 s.", "r²SCAN single point with band energies (2 atoms, 1,764 k-points, bands at 502 k-points): 10 s on 4 vCPUs (AMD EPYC).", "The learned potential PET-OMat, relaxations of the shaken end members, with the choice of their supercell (60 atoms): 23 s on 4 vCPUs (Intel Xeon).", "icet and the learned potential PET-OMat, search for a special quasirandom structure, and its relaxation to start DFT from (60 atoms): 28 s on 4 vCPUs (Intel Xeon).", "r²SCAN relaxation, with its SCF unconverged, 2 runs (60 atoms, 4×4×4 k-mesh, spin-polarised): 2.0 to 4.3 h each on 16 vCPUs.", "r²SCAN relaxation, out of memory (60 atoms, 4×4×4 k-mesh, spin-polarised): 4 s on 32 vCPUs (AMD EPYC).", "Together these used 101 vCPU-hours."]}}